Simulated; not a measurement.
{"formula": "Rb2Ge4O7", "space_group": "P-3m1", "property": "relaxed structure and formation energy", "method": {"name": "r²SCAN", "program": "dft", "known_error": "On oxides and halides in our tests, it missed measured formation enthalpies by 0.07 eV per atom and volumes by 1% on average. Its competing phases and elements may have used any of our builds. Put on one zero, their energies agreed within 0.13 meV per atom in nine of ten, but about one magnetic run in fifty ended in another state."}, "notes": ["A learned potential took the relaxation's first steps, and DFT finished it. No distortion of lower symmetry was looked for, except any that an order of spins or orbitals brings, so the crystal may be unstable against one.", "The hull is built from a list of measured and predicted phases of these elements, in the same method. Most of those were relaxed by a learned potential and then loosely by DFT, which in a few left the potential's cell as it was.", "A label such as Ge1 counts that element's sites, in the structure's order.", "The formation energy is relative to bcc Rb, diamond Ge and O₂ molecules.", "The gap in r²SCAN is typically 20 to 30% too narrow, by our tests."], "structure": {"cell": {"a": 5.576, "c": 8.304}, "sites": [["Rb", "2d", "1/3", "2/3", 0.4057], ["Ge", "2c", 0, 0, 0.2085], ["Ge", "2d", "1/3", "2/3", 0.8518], ["O", "1a", 0, 0, 0], ["O", "6i", 0.1708, 0.8292, 0.7196]], "relaxed_in": "r²SCAN", "before_relaxation": {"source": "a guess, made by putting other elements into another crystal's structure, and relaxing or resizing it with learned potentials", "space_group": "P-3m1", "cell": {"a": 5.58, "c": 8.322}, "sites": [["Rb", "2d", "1/3", "2/3", 0.4011], ["Ge", "2c", 0, 0, 0.2082], ["Ge", "2d", "1/3", "2/3", 0.8539], ["O", "1a", 0, 0, 0], ["O", "6i", 0.171, 0.829, 0.7209]]}}, "values": {"formation_energy_eV_per_atom": -1.78, "energy_above_hull_meV_per_atom": 0, "cohesive_energy_eV_per_atom": 4.62, "band_gap_eV": 3.77, "gap_is_direct": false, "least_direct_gap_eV": 3.88, "density_g_per_cm3": 4.26, "volume_Å3_per_atom": 17.2, "magnetic_order": "none", "dimensions_of_bonding": 3, "is_polar": false, "nearest_neighbours_Å": {"Ge–O": 1.73, "Rb–O": 2.98}, "neighbours": {"Rb": "9 O (6 at 2.98 and 3 at 3.04 Å)", "Ge1": "4 O (1 at 1.73 and 3 at 1.75 Å) [GeO₄ tetrahedron]", "Ge2": "3 O at 1.92 Å [GeO₃ trigonal pyramid]", "O1": "2 Ge at 1.73 Å (180° apart)", "O2": "2 Ge at 1.75 and 1.92 Å (125° apart) and 3 Rb (2 at 2.98 and 1 at 3.04 Å)"}, "shortest_distances_of_other_pairs_Å": {"Ge–Ge": 3.26, "Rb–Rb": 3.58, "Rb–Ge": 3.61}, "lowest_mixture_of_other_formulas": [{"formula": "Rb2Ge4O9", "space_group": "P-3c1", "share_of_atoms": 0.577, "formation_energy_eV_per_atom": -1.915, "structure_is_from": "the Materials Project"}, {"formula": "Rb2Ge2O5", "space_group": "C2/c", "share_of_atoms": 0.346, "formation_energy_eV_per_atom": -1.907, "structure_is_from": "OQMD"}, {"formula": "Ge", "share_of_atoms": 0.077}], "energy_above_that_mixture_meV_per_atom": -15}, "notes_on_the_results": {"notes": ["Through its 4 O, Ge1 shares corners with 4 Ge (Ge–O–Ge 125 to 180°). Through its 3 O, Ge2 shares corners with 3 Ge (Ge–O–Ge 125°). That count leaves out Rb.", "Learned potentials relaxed some other structures of this formula and put them higher, and DFT didn't calculate them. The nearest is in space group P-1, and is estimated to lie about 105 meV per atom higher.", "The relaxed crystal is itself among the listed phases, one built by analogy with a form of Rb₂Pb₂Ge₂O₇.", "No moments survive from a start with parallel spins.", "The band gap is indirect, from a point near k = (0.22, 0.06, 0) to K. The least direct gap lies at Γ. Here k is in the reciprocal axes of the conventional cell."]}, "run_times": {"relaxation_and_ground_state": ["The learned potential PET-MAD, first guess at the structure, which DFT may not use (13 atoms): 13 s on 4 vCPUs (Intel Xeon).", "r²SCAN single point, 2 runs (13 atoms): 6 s (48 k-points, spin-polarised) and 9 s (240 k-points) on 4 vCPUs (AMD EPYC).", "r²SCAN relaxation (13 atoms, 48 k-points, 6 steps): 7 s on 4 vCPUs (AMD EPYC).", "r²SCAN single point with band energies, 2 runs (13 atoms, 48 k-points): 10 s (bands at 39 k-points) and 10 s (bands at 20 k-points) on 4 vCPUs (AMD EPYC).", "Together these used 3.7 vCPU-minutes."]}}